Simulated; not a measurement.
{"formula": "EuMgSi", "space_group": "Pnma", "property": "pair of antisites", "of": {"defect": "Eu and Mg on each other's sites", "charge": 0}, "method": {"name": "r²SCAN supercell, relaxed in a fixed cell", "program": "dft", "known_error": "It wasn't checked against measurement; in our tests larger cells changed it by up to 0.52 eV, and may change it by more where the two atoms aren't neighbours or leave their sites."}, "notes": ["Two nearby atoms of unlike elements, from among Eu, Mg and Si, were exchanged in a ferromagnetic supercell of 48 atoms that repeats every 11.3 Å, and all atoms were relaxed in the fixed cell.", "The remaining notes are on the crystal's structure and ground state.", "r²SCAN puts Eu's filled 4f levels too high, which narrows the gap of a compound of divalent Eu or closes it, and its volume can be 5% too small.", "r²SCAN can choose the wrong magnetic order in a metal."], "structure": {"cell": {"a": 7.571, "b": 4.487, "c": 8.391}, "sites": [["Eu", "4c", 0.017, 0.25, 0.1834], ["Mg", "4c", 0.1459, 0.25, 0.5646], ["Si", "4c", 0.2761, 0.25, 0.8887]], "relaxed_in": "r²SCAN", "starting_structure": "a calculated one from the Materials Project"}, "values": {"energy_to_exchange_two_nearby_atoms_eV": 1.35}, "ground_state": {"method": "r²SCAN", "program": "dft", "energy_above_hull_meV_per_atom": 0, "magnetic_order": "ferromagnetic"}, "notes_on_the_results": {"notes": ["The cheapest pair that stays exchanged is Eu–Mg (3.32 Å), whose exchange takes 1.35 eV.", "The mean distance to the atoms that were nearest to each site goes from 3.28 to 3.31 Å with Mg on Eu's site (3 Mg, 1 Eu and 5 Si, which end at 2.85 to 3.65 Å) and from 2.80 to 2.96 Å with Eu on Mg's site (4 Si). Those atoms are each site's nearest before the swap, and needn't be so afterwards.", "The exchanged atoms' moments: Eu +6.8 μB, against +6.8 on its own site. Each is counted in a sphere whose size follows the atom's shortest bond, so part of a change can come from that.", "A learned potential (PET-OMat) gave DFT its first guesses, and found no other low minimum by pushing the atoms around this pair, leaving aside any in which it goes back. Also relaxed: Eu–Mg (3.50 Å), 0.05 eV higher; Eu–Mg (3.54 Å), 0.06 eV higher; Eu–Mg (3.34 Å), 0.12 eV higher; Mg–Si (2.75 Å), 1.04 eV higher; Mg–Si (2.89 Å), 1.08 eV higher; Mg–Si (2.83 Å), 1.28 eV higher; Eu–Si (4.03 Å), 4.59 eV higher. Part of that comparison is only on the relaxation's coarser k-points. Eu–Si (3.21 Å), Eu–Si (3.23 Å) and Eu–Si (3.16 Å) don't count, since on relaxing one of the two atoms goes back to its own site."]}, "run_times": {"this_property": ["The learned potential PET-OMat, relaxations of a supercell with an antisite pair, 2 runs (48 atoms): 38 s (10 defect positions) and 40 s (1 defect position) on 16 vCPUs (AMD EPYC).", "r²SCAN relaxation in a fixed cell, 13 runs (48 atoms, 16 k-points, spin-polarised): from 80 s (5 steps) to 7.9 min (20 steps) on 16 vCPUs (AMD EPYC), summing to 39 min.", "r²SCAN single point, 14 runs (spin-polarised): from 27 s (12 atoms, 500 k-points) to 6.5 min (48 atoms, 5×5×5 k-mesh) on 16 vCPUs (AMD EPYC), summing to 38 min.", "r²SCAN single point (12 atoms, 64 k-points, spin-polarised): 20 s on 4 vCPUs (AMD EPYC).", "Together these used 21 vCPU-hours.", "Its runs, timed or not, include those on the perfect crystal."]}}